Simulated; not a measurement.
{"formula": "Ti6PtSb", "space_group": "Pm-3", "property": "Mössbauer parameters", "of": {"nucleus": "121Sb"}, "method": {"name": "r²SCAN", "program": "dft", "known_error": "In our tests its isomer shifts missed 16 measured ones by 0.5 mm/s on average, and its quadrupole couplings missed 83 measured ones of various elements, three of them Sb's, by 10% in the median."}, "notes": ["The parameters are for atoms at rest. Velocities are for the γ ray of 37.13 keV. The coupling is eQVzz, for the ground level's tabulated quadrupole moment Q of −543 mb (Stone, IAEA, INDC(NDS)-0833, 2021).", "The hyperfine field rests on the calculated magnetic order, leaves out its orbital and dipolar parts, and isn't given as a value. At Sb in Pd₂MnSb it was 15% too large (Phys. Rev. C 13, OSTI 7362589).", "The isomer shift is against InSb, from the density at the nucleus by a straight line that is fitted to the measured shifts of 16 sites. In our tests that line put InSb itself at +0.47 mm/s, and not at zero. How well it ranks similar crystals hasn't been tested.", "Spin–orbit coupling is left out, which can move the gradients at and beside Pt and Sb. In our tests it moved some heavy elements' by next to nothing, and Bi's in Bi₂Se₃ by over half.", "The gradients are those of the magnetic state, whose order, uneven filling of the orbitals or slight distortion can give a site a gradient or an asymmetry that the structure's symmetry forbids."], "caution": "Some of these results are doubtful; see the notes after them.", "structure": {"cell": {"a": 5.109}, "sites": [["Ti", "6f", 0.2396, 0, 0.5], ["Pt", "1a", 0, 0, 0], ["Sb", "1b", 0.5, 0.5, 0.5]], "relaxed_in": "r²SCAN", "starting_structure": "a calculated one from the Open Quantum Materials Database"}, "values": {"sites": {"Sb": {"isomer_shift_mm_per_s": 2.68, "quadrupole_coupling_mm_per_s": -0.09, "Vzz_1e21_V_per_m2": 0.196, "asymmetry": 0.65, "Vzz_axis": "along ⟨100⟩", "contact_hyperfine_field_T": null}}}, "ground_state": {"method": "r²SCAN", "program": "dft", "energy_above_hull_meV_per_atom": 5, "magnetic_order": "antiferromagnetic", "kind_of_order_is_decided_in_this_method": false}, "notes_on_the_results": {"notes": ["At Sb, a coarser mesh of k-points changes the quadrupole coupling by 0.01 mm/s.", "At Sb the calculation gives a contact hyperfine field of zero.", "By Löwdin's projections, Sb's valence shell holds 1.49 s and 3.89 p electrons, of which the p orbital along the axis of Vzz holds 1.30 electrons, and the two across it 1.30 each on average. These counts move charge from anions to cations, so they compare only between sites with like neighbours, and to about 0.03 electron. In our tests an imbalance of under 0.2 electron followed the gradient poorly. In a few test crystals an s electron was worth about −19 mm/s of shift, and a p electron +1.", "The structure's symmetry would allow no gradient at Sb, but the magnetic order, or a distortion too slight to be shown, breaks that symmetry.", "The remaining notes are on the crystal's structure and ground state.", "The magnetic order is undecided, since the lowest states are too close to rank with confidence. Only some starts reach its moments, and DFT often gives such a metal moments that the real one lacks, so this one's may not be real."]}, "run_times": {"this_property": ["r²SCAN single point with electric field gradients, 2 runs (16 atoms, spin-polarised): 43 s (320 k-points) and 93 s (700 k-points) on 16 vCPUs (AMD EPYC).", "r²SCAN single point (16 atoms, 432 k-points, spin-polarised): 78 s on 16 vCPUs (AMD EPYC).", "Together these used 57 vCPU-minutes."]}}